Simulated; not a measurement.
{"formula": "BaPt2S3", "space_group": "P4_12_12", "property": "point defect", "of": {"defect": "Ba on Pt's site"}, "method": {"name": "r²SCAN supercell at one k-point, searched from several starting structures in PBEsol, corrected for its size, and set against HSE06's band edges", "program": "VASP 6.6.1, with our DFT code for the band edges and the permittivity, and pydefect 0.10.1 for the correction"}, "notes": ["Charges from +2 to −2 were calculated, in a supercell of 48 atoms whose images lie 9.6 Å apart. There, at one mean-value k-point, away from Γ, VASP relaxed 15 defect structures with PBEsol, and then, with r²SCAN, the best at each charge that the defect held. A relaxation stops, often at its first step in the second functional, once it is predicted to gain under 4 meV more in the first or 8 meV in the second, and that gain is counted. One that runs out of steps may have up to 50 meV left. The size correction (after Kumagai and Oba) uses a static permittivity of 13.5 to 17.0 by axis.", "The band edges are HSE06's, by our DFT code, 2.1 eV apart. Aligned by the mean electrostatic potential, HSE06's valence-band top lies 0.52 eV below r²SCAN's, and its conduction-band bottom 0.34 eV above r²SCAN's, whose gap is 1.21 eV with the supercell's settings. These values leave out spin–orbit coupling, which narrows the ground state's gap by 0.02 eV. Unless it is said below, a deep level stays put while those edges move, so its depth changes by that edge's shift.", "An electron that might trap itself beside it wasn't sought. Only the nearest neighbours are listed, so longer bonds may be left out.", "The remaining notes are on the crystal's structure and ground state.", "The gap in r²SCAN is typically 20 to 30% too narrow, by our tests."], "caution": "Some of these results are doubtful; see the notes after them.", "values": {"stable_charges": null, "transition_levels": null, "formation_energy_with_fermi_level_at_valence_band_top_eV": null, "formation_energy_with_fermi_level_in_mid_gap_eV": null}, "structure": {"cell": {"a": 6.815, "c": 12.387}, "sites": [["Ba", "4a", 0.1768, 0.1768, 0], ["Pt", "8b", 0.0062, 0.25, 0.3749], ["S", "4a", 0.7444, 0.7444, 0], ["S", "8b", 0.165, 0.256, 0.7461]], "relaxed_in": "r²SCAN", "starting_structure": "a measured one from the Crystallography Open Database"}, "ground_state": {"method": "r²SCAN", "program": "our DFT code", "energy_above_hull_meV_per_atom": 0, "magnetic_order": "none"}, "notes_on_the_results": {"notes": ["The defect's levels aren't settled, since at a charge of +2 and −2 the whole cell rearranged. Started from the same rearrangement, the perfect supercell gains nothing that matters in PBEsol, so the rearrangement is the defect's own, and reaches too far for this cell.", "The study goes on without counting those runs of the defect, so none of the numbers below is settled. That leaves no calculated state at a charge of +2 and −2, though one there may be stable. It may lie far lower, so any formation energy below may be far too high, and any charge beyond those that were calculated is a guess. The states that are counted give no level in the gap.", "At a charge of 0, it has 6 S at 2.85 to 3.36 Å, where Pt had 4 S at 2.30 to 2.35 Å, and lies 1.3 Å off the site, and one Ba atom has moved 0.7 Å away from the defect's site.", "Formation energy, not settled: 2.58 eV with the Fermi level in mid-gap (2.58 eV at the valence-band top and 2.58 eV at the conduction-band bottom), under the conditions of growth that favour the defect most, with chemical potentials, counted from the elements at 0 K, of −4.60 eV for Ba and −0.83 eV for Pt, in equilibrium with solid BaS from the Materials Project.", "At a charge of +2, 0 and −2 at least one starting structure didn't settle, or rearranged the whole cell, and is left out.", "Another form of this crystal is 4 meV per atom lower, so this one may be unstable to a distortion that this supercell can't hold."], "on_the_method": {"known_error": "This sort of defect wasn't checked systematically, but donors' levels deeper than 0.1 eV were 0.4 eV from measured ones on average, and anion vacancies' 0.6 eV; formation energies were 0.5 eV off for Schottky and Frenkel pairs, nearly all in halides, and a like calculation of neutral oxygen vacancies was 0.8 eV off."}}, "run_times": {"this_property": ["Our DFT code, r²SCAN single point (24 atoms, 16 k-points): 16 s on 4 vCPUs (AMD EPYC).", "Our DFT code, HSE06 single point with band energies (24 atoms, 32 k-points, bands at 3 k-points): 3.0 min on 32 vCPUs (AMD EPYC).", "Our DFT code, r²SCAN single point with band energies (24 atoms, 75 k-points, bands at 4 k-points): 16 s on 16 vCPUs (AMD EPYC).", "Our DFT code, r²SCAN DFPT Γ-point phonons, permittivity and Born charges with their ground state (24 atoms, 36 k-points, further k-points of its own for the field's response): 3.7 min on 16 vCPUs (AMD EPYC).", "pydefect, finite-size charge corrections, 12 runs: 3 s each on 4 vCPUs (AMD EPYC), summing to 36 s.", "Its runs, timed or not, include those on the perfect crystal, and any on an element, but not those behind its hull of competing phases."]}}